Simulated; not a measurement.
{"formula": "SrGaAlTe4", "space_group": "P4/nbm", "property": "band gap", "method": {"name": "HSE06, without phonons or spin–orbit coupling, but for the values that name the coupling", "program": "dft", "known_error": "In our tests on 150 semiconductors to which it gave 1 to 4 eV, HSE06 missed the measured gap by 0.3 eV on average, and was up to about 1 eV too narrow in ionic ones."}, "notes": ["The change that spin–orbit coupling makes to the gap is from HSE06 made self-consistent with it.", "In our tests on 16 gaps under 4 eV, HSE06 with the coupling was 0.2 eV narrower than measured on average, and it can be 1 eV narrower in an ionic crystal."], "structure": {"origin_choice": 2, "cell": {"a": 8.263, "c": 6.711}, "sites": [["Sr", "2a", 0.25, 0.25, 0], ["Ga", "2c", 0.75, 0.25, 0], ["Al", "2d", 0.75, 0.25, 0.5], ["Te", "8m", 0.076, 0.924, 0.2503]], "relaxed_in": "r²SCAN+rVV10", "starting_structure": "a calculated one, made by putting other elements into a structure from the Materials Project or the Crystallography Open Database and relaxing it with the learned potential PET-OMat"}, "values": {"band_gap_eV": 1.56, "gap_type": "direct", "valence_top_at": "Γ", "conduction_bottom_at": "Γ", "least_direct_gap_eV": 1.56, "band_gap_with_spin_orbit_eV": 1.33, "least_direct_gap_with_spin_orbit_eV": 1.33}, "ground_state": {"method": "r²SCAN+rVV10", "program": "dft", "energy_above_hull_meV_per_atom": 1, "band_gap_eV": 1.19, "band_gap_with_spin_orbit_eV": 1.0, "magnetic_order": "none"}, "run_times": {"this_property": ["HSE06 single point with band energies (14 atoms, 36 k-points, bands at 3 k-points): 29 s on 16 vCPUs (AMD EPYC).", "HSE06 single point (14 atoms, 8 k-points): 11 s on 16 vCPUs (AMD EPYC).", "HSE06+SOC single point (14 atoms, 8 k-points): 48 s on 16 vCPUs (AMD EPYC).", "Together these used 23 vCPU-minutes."]}}